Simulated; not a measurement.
{"formula": "CaZrO3", "space_group": "Pnma", "property": "point defect", "of": {"defect": "Li on Ca's site"}, "method": {"name": "DD-RSH-CAM supercell at one k-point, with the atoms relaxed from where r²SCAN left them after a search in PBEsol, and corrected for its size, with r²SCAN's changes of energy in a larger supercell of 200 atoms", "program": "VASP 6.6.1, with our DFT code for the band gap and the permittivities, and pydefect 0.10.1 for the correction", "known_error": "Four deep acceptors' levels were 0.4 to 1.2 eV deeper than measured; those tests had no larger supercell and no relaxation in the hybrid."}, "notes": ["Charges from +1 to −1 were calculated, in a supercell of 80 atoms whose images lie 11.2 Å apart. There, at one mean-value k-point, away from Γ, VASP relaxed 16 defect structures with PBEsol, and then, with r²SCAN, the best at each charge that the defect held. A relaxation stops, often at its first step in the second functional, once it is predicted to gain under 4 meV more in the first or 8 meV in the second, and that gain is counted. One that runs out of steps may have up to 50 meV left. The size correction (after Kumagai and Oba) uses a static permittivity of 29 to 53 by axis.", "This Li has no valence electron left to give once the defect's charge is −1, so at +1 the further holes are on the host's atoms, some of which may have formed a new bond. Only the nearest neighbours are listed, so longer bonds may be left out.", "The remaining notes are on the crystal's structure and ground state.", "The gap in r²SCAN is typically 20 to 30% too narrow, by our tests."], "caution": "Some of these results are doubtful; see the notes after them.", "structure": {"cell": {"a": 5.771, "b": 8.013, "c": 5.579}, "sites": [["Ca", "4c", 0.0516, 0.25, 0.4862], ["Zr", "4a", 0, 0, 0], ["O", "4c", 0.4583, 0.25, 0.6078], ["O", "8d", 0.2002, 0.5573, 0.6975]], "relaxed_in": "r²SCAN", "starting_structure": "a measured one from the Crystallography Open Database"}, "values": {"host_band_gap_eV": 7.02, "stable_charges": [1, 0, -1], "transition_levels": [{"charges": "+1/0", "above_valence_band_eV": 1.83, "below_conduction_band_eV": 5.19}, {"charges": "0/-1", "above_valence_band_eV": 1.87, "below_conduction_band_eV": 5.15}], "capture_of_a_carrier": {"charge_before": 0, "captures": "electron", "zero_phonon_line_eV": 5.15, "relaxation_energy_eV": 1.6, "mean_phonon_energy_meV": 50, "huang_rhys_factor": 31.8, "classical_barrier_to_nonradiative_capture_eV": 1.97, "emission_peak_if_radiative_eV": 3.55, "emission_width_at_300_K_eV": 0.77}}, "ground_state": {"method": "r²SCAN", "program": "our DFT code", "energy_above_hull_meV_per_atom": 0, "magnetic_order": "none"}, "notes_on_the_results": {"notes": ["VASP then relaxed the perfect cell and three of the defect's structures in DD-RSH-CAM, on the same lattice. The perfect cell's atoms moved by up to 0.03 Å, which gained 0.11 eV, and the defect's structures were given the same moves beforehand. The valence-band top is the perfect cell's highest level, moved by r²SCAN's step from its k-point to the true top. The gap of 7.02 eV is DD-RSH-CAM's by our DFT code on r²SCAN's structure, plus the 0.04 eV by which relaxing widened it at the cell's k-point. DD-RSH-CAM's share of exact exchange falls from 100% at short range to 24% at long range, which is the inverse of the crystal's electronic permittivity, and is half way between at 0.3 Å. Where a band edge is made of d levels whose shell isn't full, DD-RSH-CAM's gap can be far too wide: by 1 to 3 eV in the monoxides from MnO to NiO (Liu et al., 2020, J. Phys.: Condens. Matter 32, 015502). In our tests it is 0.7 eV too wide in TiO₂, whose shell is empty, and in LiCoO₂, whose cobalt has no moment, it is 6.5 eV where HSE06 gives 4.2.", "With r²SCAN, VASP also relaxed the states that are stable or nearly so in a larger supercell, of 200 atoms whose images lie 14.9 Å apart, and corrected them likewise. That changed their energies by +0.04 eV at +1, −0.01 eV at 0 and 0.00 eV at −1. DD-RSH-CAM wasn't run in that cell, and its energies at those charges are given the same changes.", "As the Fermi level rises through the gap, the defect's charge goes from +1 to 0, then −1. (+1/0) lies 1.83 eV above the valence-band top and 5.19 eV below the conduction-band bottom. (0/−1) lies 1.87 eV above the valence-band top and 5.15 eV below the conduction-band bottom.", "Counting from the valence-band top, the study from r²SCAN's energies, in HSE06's gap of 5.6 eV, has (+1/0) unsettled at 0.94 eV; (0/−1) at 0.95 eV. That puts (0/−1) 4.69 eV below HSE06's conduction-band bottom. That study's energy at a charge of 0 isn't plain r²SCAN's, whose self-interaction tends to spread a carrier. The trapped hole's energy is taken from its orbital, as calculated in the same structure without that carrier.", "At a charge of −1, it has 4 O at 2.03 to 2.44 Å, where Ca had 6 O at 2.34 to 2.66 Å (of which 3 O are now 3.48 to 3.56 Å away), and lies 1.0 Å off the site. At a charge of 0, with one unpaired electron and 84% of the atoms' spin on one O, it has 4 O at 2.02 to 2.40 Å, where Ca had 6 O at 2.34 to 2.66 Å (of which 3 O are now 3.52 to 3.58 Å away), and lies 1.0 Å off the site. At a charge of +1, it has 4 O at 1.97 to 2.40 Å, where Ca had 6 O at 2.34 to 2.66 Å (of which 2 O are now 3.13 Å away), and lies 0.4 Å off the site, and 2 O atoms have moved 0.8 Å off their sites.", "The defect's own relaxation in DD-RSH-CAM gained 0.13 eV at +1, 0.04 eV at 0 and 0.01 eV at −1. With self-interaction taken out, the study in r²SCAN traps a hole 0.95 eV from the valence-band top, at a charge of 0. Methods can differ by half an eV or more on such a carrier, even on one structure.", "At a charge of 0 the defect can capture an electron from the conduction-band bottom, which frees 5.15 eV. The atoms then move, by 3.2 amu^½ Å in mass-weighted distance, and give 1.60 eV to phonons, so the emission peaks at 3.55 eV. Of that relaxation, 0.37 eV is the correction for the cell's size, mostly for the ions' polarisation beyond it. The motion and its forces are only those within the cell. By the forces that set off that motion, the phonons' mean energy is 50 meV, and so the Huang–Rhys factor is 32. That makes the band 0.67 eV wide at half its height in the cold, and 0.77 eV at 300 K. The two states' parabolas cross 2.0 eV up, which is the classical barrier to capture without light. Any error in DD-RSH-CAM's gap passes into these energies. Stiff modes rule the phonons' mean energy, so the Huang–Rhys factor is a lower bound. This hybrid's light wasn't checked against measurement.", "The charge 0 is stable by only 0.02 eV, which is within this method's error, so it may not be stable at all.", "The remaining notes are on the crystal's structure and ground state.", "Learned potentials relaxed some other structures of this formula and put them higher, and DFT didn't calculate them, so one may still be lower."]}, "run_times": {"this_property": ["Our DFT code, r²SCAN DFPT permittivity and Born charges with their ground state (20 atoms, 36 k-points, further k-points of its own for the field's response): 13 s on 16 vCPUs (AMD EPYC).", "Our DFT code, RPA@r²SCAN dielectric matrix at one q-point with its ground state (20 atoms, 2 k-points, 1,076 empty bands, 150 eV screening cutoff): 20 s on 16 vCPUs (AMD EPYC).", "Our DFT code, DD-RSH-CAM single point (20 atoms, 24 k-points): 47 s on 16 vCPUs (AMD EPYC).", "Our DFT code, DD-RSH-CAM's screened stand-in single point with band energies (20 atoms, 24 k-points, bands at 5 k-points): 76 s on 16 vCPUs (AMD EPYC).", "Our DFT code, r²SCAN single point (20 atoms, 36 k-points): 9 s on 4 vCPUs (Intel Xeon 6975P-C).", "Our DFT code, HSE06 single point with band energies (20 atoms, 24 k-points, bands at 5 k-points): 79 s on 16 vCPUs (Intel Xeon).", "Our DFT code, r²SCAN single point with band energies (20 atoms, 90 k-points, bands at 4 k-points): 9 s on 4 vCPUs (AMD EPYC 9R45).", "Our DFT code, r²SCAN DFPT Γ-point phonons, permittivity and Born charges with their ground state (20 atoms, 36 k-points, further k-points of its own for the field's response): 32 s on 16 vCPUs (AMD EPYC).", "pydefect, finite-size charge corrections, 31 runs: 2 to 3 s each on 4 vCPUs, summing to 84 s.", "Its runs, timed or not, include those on the perfect crystal, and the semilocal search for the defect's structures."]}}